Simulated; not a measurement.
{"formula": "C8H20BNaO4", "space_group": "P2_12_12", "property": "relaxed structure and formation energy", "method": {"name": "r²SCAN+rVV10", "program": "dft", "known_error": "On molecular and organic crystals with hydrogen in our tests, none with a Hubbard U, it put 14 formation energies 0.1 eV per atom below their measured enthalpies, and made volumes 5% too small, on average. Its competing phases and elements may have used any of our builds. Put on one zero, their energies agreed within 0.13 meV per atom in nine of ten, but about one magnetic run in fifty ended in another state."}, "notes": ["The hull is built from a list of measured and predicted phases of these elements, in the same method. Most of those were relaxed by a learned potential and then loosely by DFT, which in a few left the potential's cell as it was.", "The formation energy leaves out zero-point energy, which matters with so much hydrogen.", "An organic compound can lie far above the hull and still keep, since its bonds change only over high barriers.", "The groups are judged by their atoms' distances, and leave out bonds to metals.", "A label such as H1 counts that element's sites, in the structure's order.", "Our list of phases has no other structure of this formula, so none was compared.", "The gap in r²SCAN+rVV10 is typically 20 to 30% too narrow, by our tests."], "structure": {"cell": {"a": 7.314, "b": 14.923, "c": 5.731}, "sites": [["Na", "2a", 0, 0, 0.2377], ["H", "4c", 0.0425, 0.3021, 0.0833], ["H", "4c", 0.0773, 0.1865, 0.7308], ["H", "4c", 0.1181, 0.3743, 0.8584], ["H", "4c", 0.0826, 0.6292, 0.5438], ["H", "4c", 0.1166, 0.4533, 0.2463], ["H", "4c", 0.1252, 0.7376, 0.43], ["H", "4c", 0.2378, 0.1953, 0.341], ["H", "4c", 0.2301, 0.8724, 0.6429], ["H", "4c", 0.2683, 0.2927, 0.9747], ["H", "4c", 0.2537, 0.1163, 0.8349], ["B", "2a", 0, 0, 0.7371], ["C", "4c", 0.1596, 0.34, 0.0184], ["C", "4c", 0.1795, 0.1367, 0.6765], ["C", "4c", 0.1899, 0.6772, 0.4989], ["C", "4c", 0.227, 0.4069, 0.1969], ["O", "4c", 0.0923, 0.0617, 0.5759], ["O", "4c", 0.1251, 0.9549, 0.8992]], "relaxed_in": "r²SCAN+rVV10", "before_relaxation": {"source": "a measured one from the Crystallography Open Database", "space_group": "P2_12_12", "cell": {"a": 7.633, "b": 15.272, "c": 5.744}, "sites": [["Na", "2a", 0, 0, 0.2432], ["H", "4c", 0.0495, 0.326, 0.0684], ["H", "4c", 0.0835, 0.1782, 0.7341], ["H", "4c", 0.1009, 0.399, 0.8807], ["H", "4c", 0.1242, 0.6339, 0.5528], ["H", "4c", 0.1456, 0.4558, 0.2541], ["H", "4c", 0.1544, 0.7277, 0.4354], ["H", "4c", 0.2167, 0.1944, 0.3635], ["H", "4c", 0.2298, 0.8747, 0.6821], ["H", "4c", 0.2329, 0.3201, 0.9342], ["H", "4c", 0.2417, 0.1159, 0.8136], ["B", "2a", 0, 0, 0.7435], ["C", "4c", 0.1462, 0.36, 0.002], ["C", "4c", 0.1704, 0.1349, 0.6787], ["C", "4c", 0.2126, 0.6763, 0.5024], ["C", "4c", 0.231, 0.4134, 0.19], ["O", "4c", 0.0828, 0.0618, 0.5814], ["O", "4c", 0.1237, 0.9586, 0.9048]]}}, "values": {"formation_energy_eV_per_atom": -0.529, "energy_above_hull_meV_per_atom": 108, "cohesive_energy_eV_per_atom": 4.27, "band_gap_eV": 5.18, "gap_is_direct": false, "least_direct_gap_eV": 5.21, "density_g_per_cm3": 1.14, "volume_Å3_per_atom": 9.2, "magnetic_order": "none", "covalent_groups_of_non_metals_per_formula_unit": {"C8H20BO4": 1}, "dimensions_of_bonding": 1, "is_polar": false, "nearest_neighbours_Å": {"H–C": 1.09, "C–O": 1.41, "B–O": 1.47, "Na–O": 2.25}, "neighbours": {"Na": "4 O at 2.25 Å [NaO₄, with angles of 61 and 138°]", "H1, H2, H3, H4, H5, H6, H7, H8, H9 and H10": "1 C at 1.09 to 1.10 Å", "B": "4 O at 1.47 Å", "C1 and C3": "3 H at 1.09 Å and 1 C at 1.51 Å", "C2 and C4": "2 H at 1.10 Å (107° apart), 1 O at 1.41 Å and 1 C at 1.51 Å (O–C–C 109°)", "O1 and O2": "1 C at 1.41 Å, 1 B at 1.47 Å (C–O–B 117 to 118°) and 1 Na at 2.25 Å"}, "lowest_mixture_of_other_formulas": [{"formula": "CH4", "space_group": "I-43m", "share_of_atoms": 0.588, "formation_energy_eV_per_atom": -0.258, "structure_is_from": "the Materials Project"}, {"formula": "NaB(OH)4", "space_group": "P2_1/c", "share_of_atoms": 0.294, "formation_energy_eV_per_atom": -1.653, "structure_is_from": "the Materials Project"}, {"formula": "C", "share_of_atoms": 0.118}], "energy_above_that_mixture_meV_per_atom": 108}, "measured": ["Measured at 98 K: a = 7.633 Å, b = 15.272 Å and c = 5.744 Å (Gainsford and Kemmitt, Acta Crystallographica C, 2005; COD 2015044). The relaxed volume is 6.6% smaller. In the measured cell, the relaxed fractional coordinates put the farthest atom 0.55 Å from its measured place."], "notes_on_the_results": {"notes": ["DFT reaches this structure both by itself and after a learned potential has taken the relaxation's first steps. No distortion of lower symmetry was looked for, except any that an order of spins or orbitals brings, so the crystal may be unstable against one.", "Its volume ends 7% smaller than in the measured structure from which it began. The calculation leaves out thermal and zero-point expansion.", "Through its 4 O, Na shares edges with 2 B. Through its 4 O, B shares edges with 2 Na. That count leaves out C.", "The strongest bonds, judged by their lengths, form chains, and the shortest contact between those is H–H at 2.20 Å. Between atoms other than H it is C–C at 3.61 Å.", "The formation energy is relative to bcc Na, H₂ molecules, α-rhombohedral B, graphite and O₂ molecules.", "No moments survive from a start with parallel spins.", "The band gap is indirect, from the zone-boundary point k = (0.5, 0.5, 0) to Γ. The least direct gap lies at Γ. Here k is in the reciprocal axes of the conventional cell."]}, "run_times": {"relaxation_and_ground_state": ["The learned potential PET-MAD, first guess at the structure, which DFT may not use (68 atoms): 24 s on 4 vCPUs (Intel Xeon).", "r²SCAN+rVV10 single point, 2 runs (68 atoms, 18 k-points, spin-polarised): 22 to 24 s each on 16 vCPUs (AMD EPYC).", "r²SCAN+rVV10 relaxation, 4 runs (68 atoms): from 22 s (8 k-points, 9 steps) to 44 s (18 k-points, 11 steps) on 16 vCPUs (AMD EPYC), summing to 1.9 min.", "r²SCAN+rVV10 single point with band energies, 2 runs (68 atoms, 18 k-points): 16 s (bands at 9 k-points) and 27 s (bands at 37 k-points) on 16 vCPUs (AMD EPYC).", "Together these used 56 vCPU-minutes."]}}